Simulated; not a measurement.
{"formula": "SiC", "space_group": "P6_3mc", "property": "point defect", "of": {"defect": "Si vacancy"}, "method": {"name": "r²SCAN supercell at one k-point, searched from several starting structures in PBEsol, corrected for its size, and set against HSE06's band edges, with the energies of the states that are stable or nearly so from a larger supercell of 156 atoms", "program": "VASP 6.6.1, with our DFT code for the band edges and the permittivity, and pydefect 0.10.1 for the correction", "known_error": "This sort of defect wasn't checked systematically, but donors' levels deeper than 0.1 eV were 0.4 eV from measured ones on average, and anion vacancies' 0.6 eV; formation energies were 0.5 eV off for Schottky and Frenkel pairs, nearly all in halides, and a like calculation of neutral oxygen vacancies was 0.8 eV off; those tests had no larger supercell."}, "notes": ["Charges from +2 to −4 were calculated, in a supercell of 64 atoms whose images lie 9.6 Å apart. There, at one mean-value k-point, away from Γ, VASP relaxed 44 defect structures with PBEsol, and then, with r²SCAN, the best at each charge that the defect held. A relaxation stops, often at its first step in the second functional, once it is predicted to gain under 4 meV more in the first or 8 meV in the second, and that gain is counted. One that runs out of steps may have up to 50 meV left. The size correction (after Kumagai and Oba) uses a static permittivity of 9.6 to 10.7 by axis.", "The remaining notes are on the crystal's structure and ground state.", "The gap in r²SCAN is typically 20 to 30% too narrow, by our tests."], "caution": "Some of these results are doubtful; see the notes after them.", "structure": {"cell": {"a": 3.075, "c": 5.048}, "sites": [["Si", "2b", "1/3", "2/3", 0], ["C", "2b", "1/3", "2/3", 0.3758]], "relaxed_in": "r²SCAN", "starting_structure": "a measured one from the Crystallography Open Database"}, "values": {"host_band_gap_eV": 3.16, "stable_charges": [2, 1, -1, -2, -3, -4], "transition_levels": [{"charges": "+2/+1", "above_valence_band_eV": 1.32, "below_conduction_band_eV": 1.84}, {"charges": "+1/-1", "above_valence_band_eV": 1.73, "below_conduction_band_eV": 1.43}, {"charges": "-1/-2", "above_valence_band_eV": 2.45, "below_conduction_band_eV": 0.71}, {"charges": "-2/-3", "above_valence_band_eV": 2.76, "below_conduction_band_eV": 0.4}, {"charges": "-3/-4", "above_valence_band_eV": 3.14, "below_conduction_band_eV": 0.02}], "formation_energy_with_fermi_level_at_valence_band_top_eV": {"+2": 3.48, "+1": 4.8, "0": 7.03, "-1": 8.25, "-2": 10.71, "-3": 13.47, "-4": 16.61}, "formation_energy_with_fermi_level_in_mid_gap_eV": 6.38, "growth_for_these_energies": {"favours_the_defect": "most", "chemical_potentials_from_elements_at_0_K_eV": {"Si": -0.59}, "in_equilibrium_with": ["elemental C"]}, "opposite_growth": {"chemical_potentials_from_elements_at_0_K_eV": {"Si": 0.0}, "in_equilibrium_with": ["elemental Si"], "adds_to_formation_energy_eV": 0.59}, "unpaired_electrons": {"+2": 0, "+1": 1, "-1": 3, "-2": 2, "-3": 1, "-4": 0}, "capture_of_a_carrier": {"charge_before": 2, "captures": "electron", "zero_phonon_line_eV": 1.84, "relaxation_energy_eV": 0.31, "mean_phonon_energy_meV": 90, "huang_rhys_factor": null, "classical_barrier_to_nonradiative_capture_eV": null, "emission_peak_if_radiative_eV": 1.53, "emission_width_at_300_K_eV": 0.41}}, "ground_state": {"method": "r²SCAN", "program": "our DFT code", "energy_above_hull_meV_per_atom": 0, "magnetic_order": "none"}, "notes_on_the_results": {"notes": ["Aligned by the mean electrostatic potential, HSE06's valence-band top lies 0.48 eV below r²SCAN's, and its conduction-band bottom 0.02 eV above r²SCAN's, whose gap is 2.66 eV with the supercell's settings. Unless it is said below, a deep level stays put while those edges move, so its depth changes by that edge's shift.", "With r²SCAN, VASP also relaxed the states that are stable or nearly so in a larger supercell, of 156 atoms whose images lie 12.2 Å apart, and corrected them likewise. That changed their energies by +0.26 eV at +2, +0.16 eV at +1, +0.18 eV at 0, +0.16 eV at −1, +0.16 eV at −2, +0.04 eV at −3, +0.16 eV at −3 with the hole trapped and −0.08 eV at −4. The results include those changes, while the structures, the relaxation that follows a capture and any other state's energy are the first cell's. Counting from the valence-band top, the first cell alone gave (+2/+1) at 1.43 eV; (+1/−1) at 1.73 eV; (−1/−2) at 2.45 eV; (−2/−3) at 2.89 eV. A still larger cell might move (+2/+1), (−2/−3), (−3/−4) and the formation energy by up to as much again, either way.", "The level (+1/−1) takes more than one electron at once (negative U), and there the charge 0 lies 0.51 eV higher.", "At a charge of −4, its 4 nearest C (at first 1.89 Å away) move about 0.2 Å outwards. At a charge of −3, with one unpaired electron and 69% of the atoms' spin on two C, its 4 nearest C (at first 1.89 Å away) move about 0.2 Å outwards. At a charge of −2, with two unpaired electrons and 71% of the atoms' spin on three C, its 4 nearest C (at first 1.89 Å away) move about 0.2 Å outwards. At a charge of −1, with three unpaired electrons and 73% of the atoms' spin on four C, its 4 nearest C (at first 1.89 Å away) move about 0.15 Å outwards. At a charge of +1, with one unpaired electron and 59% of the atoms' spin on one C, one C atom nearby moves 2.4 Å, into the empty site, and then has 3 C at 1.56 Å.", "At a charge of +2 the defect can capture an electron from the conduction-band bottom, which frees 1.84 eV. The atoms then move, by 0.5 amu^½ Å in mass-weighted distance, and give 0.31 eV to phonons, so the emission peaks at 1.53 eV. Of that relaxation, 0.10 eV is the correction for the cell's size, mostly for the ions' polarisation beyond it. The motion and its forces are only those within the cell. By the forces that set off that motion, the phonons' mean energy is 90 meV. That makes the band 0.39 eV wide at half its height in the cold, and 0.41 eV at 300 K. The classical barrier to capture and the Huang–Rhys factor are too sensitive to the small forces that were left on the initial structure to be given. Any error in HSE06's gap passes into these energies. Stiff modes rule the phonons' mean energy, so a Huang–Rhys factor made from it would be a lower bound. In our tests in GaN, this method's emission peaks were 0.15 to 0.9 eV too low.", "At a charge of −2 or above, the vacancy's holes can bond the anions around it in many ways. So further starting structures brought those anions together, or moved one towards the empty site. The most promising new structures, if any, were also relaxed in r²SCAN, and count where it finds them clearly lower. A still lower one isn't ruled out. That near the conduction-band bottom, and at so high a charge, (−3/−4) may not lie in the gap at all, given the error of the correction for the cell's size.", "The size correction reaches 4.7 eV in the first supercell, so the energy at a charge of −3 and −4 is less sure. Its structure at a charge of +2 isn't described here, and may differ by bonds that are broken or made. Each charge's spin was chosen at a k-point that splits degenerate levels, and in PBEsol unless another came close there, so a higher one may be the true one. At a charge of +1 it has in effect become C on Si's site beside a vacancy of C. No barrier to that change was calculated, so a plain vacancy may persist, with other levels. Only the nearest neighbours are listed, so longer bonds may be left out. HSE06 often makes so wide a gap too narrow, by a few tenths of an eV or, in the widest, by over 2 eV, so levels may lie further from one edge or both than is given, and one just inside the true gap may be missed. The edges' error also passes into the formation energies of charged states, and of those with a shallow or localised carrier.", "Another form of this crystal is 4 meV per atom lower, so this one may be unstable to a distortion that this supercell can't hold."]}, "run_times": {"this_property": ["Our DFT code, r²SCAN single point (4 atoms, 320 k-points): 3 s on 4 vCPUs (AMD EPYC).", "Our DFT code, HSE06 single point with band energies (4 atoms, 320 k-points, bands at 1 k-point): 7 s on 16 vCPUs (AMD EPYC).", "Our DFT code, r²SCAN single point with band energies (4 atoms, 600 k-points, bands at 4 k-points): 3 s on 4 vCPUs (AMD EPYC).", "Our DFT code, r²SCAN DFPT Γ-point phonons, permittivity and Born charges with their ground state (4 atoms, 320 k-points, further k-points of its own for the field's response): 12 s on 4 vCPUs (AMD EPYC).", "pydefect, finite-size charge corrections, 57 runs: 2 to 3 s each on 4 vCPUs, summing to 2.2 min.", "Its runs, timed or not, include those on the perfect crystal, and any on an element, but not those behind its hull of competing phases."]}}